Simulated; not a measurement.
{"formula": "Cu3Nb2O8", "space_group": "P-1", "property": "phonon spectrum", "method": {"name": "harmonic phonons by finite displacements in r²SCAN", "program": "The DFT code for the forces and phonopy 4.13 for the interpolation, with our own scripts for the force constants and sums", "known_error": "In our tests of r²SCAN on magnetic insulators, mostly with a U, the highest optical frequency at Γ, without any longitudinal shift, was typically 1% from the measured one and at worst 35% (17 crystals), and the entropy, which lacks the spins' part, up to 22% too low (4)."}, "notes": ["The force constants are from frozen waves at 8 distinct wavevectors, on a superlattice that is at least 10 Å across.", "The LO–TO splitting is from Born charges and ε∞ found by perturbation theory with PBEsol+U, on the crystal as relaxed in PBEsol+U, so the longitudinal modes and the highest frequency are less sure than the rest.", "The optical frequencies at Γ are without the shift of the longitudinal modes.", "The sums over the modes are given whether or not the crystal survives to each temperature, and leave out anharmonicity, thermal expansion and the spins' part.", "An instability between the calculated wavevectors could be missed, as could a weak one to a uniform strain.", "The Debye temperature is that of a Debye spectrum with the same mean frequency, and can lie far from the usual one, which rests on the sound waves.", "The dispersion's lines are in the reciprocal axes of the conventional cell, and run from Γ up to the wave that doubles the primitive cell. A point with * is interpolated, which is least sure for the lowest branches, and can make a real mode imaginary. At ζ = 0 the longitudinal modes have their shift for that direction.", "Wavevectors q are in the reciprocal axes of the conventional cell.", "The remaining notes are on the crystal's structure and ground state.", "r²SCAN can choose the wrong magnetic order, or give one to a crystal that really has none."], "caution": "The crystal's structure or ground state is in some doubt; see the notes after the results.", "values": {"has_imaginary_modes": false, "highest_frequency_cm-1": 844, "optical_frequencies_at_gamma_cm-1": [108, 111, 128, 138, 146, 171, 184, 200, 228, 230, 239, 248, 261, 273, 274, 310, 311, 337, 346, 375, 375, 383, 405, 432, 434, 446, 471, 493, 530, 575, 616, 633, 664, 688, 793, 796], "highest_longitudinal_frequency_at_gamma_cm-1": 844, "frequencies_at_zone_boundary_cm-1": {"q = (0, 1/2, 1/2)": [70, 87, 111, 112, 125, 128, 146, 157, 168, 189, 194, 210, 218, 225, 256, 269, 272, 277, 317, 329, 350, 356, 368, 370, 380, 420, 430, 437, 450, 488, 489, 508, 599, 633, 670, 688, 702, 793, 815], "q = (0, 0, 1/2)": [70, 75, 81, 93, 121, 124, 138, 146, 165, 183, 214, 218, 236, 241, 254, 266, 272, 290, 305, 311, 327, 362, 376, 379, 392, 401, 409, 438, 468, 487, 490, 577, 590, 625, 640, 688, 725, 800, 800], "q = (1/2, 0, 1/2)": [70, 99, 105, 109, 129, 133, 137, 159, 165, 182, 190, 200, 226, 241, 250, 256, 273, 273, 293, 305, 322, 336, 366, 369, 394, 418, 437, 470, 471, 471, 485, 560, 564, 636, 649, 714, 721, 795, 803], "q = (0, 1/2, 0)": [71, 79, 103, 124, 126, 138, 152, 172, 175, 183, 189, 202, 203, 246, 247, 261, 266, 273, 310, 322, 347, 348, 368, 374, 393, 416, 432, 439, 441, 480, 485, 533, 624, 631, 644, 687, 723, 787, 822], "q = (1/2, 1/2, 0)": [81, 97, 104, 111, 122, 132, 154, 161, 178, 190, 195, 207, 232, 234, 256, 272, 282, 285, 310, 317, 322, 343, 346, 365, 402, 403, 426, 435, 467, 473, 491, 546, 593, 636, 650, 722, 731, 784, 802], "q = (1/2, 0, 0)": [86, 88, 99, 114, 122, 139, 142, 154, 171, 178, 188, 204, 215, 224, 241, 264, 272, 278, 287, 314, 325, 335, 365, 365, 396, 430, 440, 454, 469, 478, 503, 544, 602, 619, 624, 710, 725, 799, 803], "q = (1/2, 1/2, 1/2)": [95, 96, 105, 111, 120, 140, 150, 168, 180, 187, 192, 198, 232, 235, 244, 260, 290, 295, 314, 323, 334, 348, 365, 371, 390, 400, 435, 448, 461, 469, 478, 501, 604, 620, 683, 689, 737, 791, 799]}, "dispersion_cm-1": {"(ζ, 0, 0)": {"ζ = 0": [0, 0, 0, 108, 111, 129, 138, 146, 172, 184, 211, 230, 232, 241, 248, 261, 273, 285, 310, 311, 338, 346, 375, 376, 387, 417, 432, 438, 471, 488, 493, 547, 575, 616, 662, 688, 746, 796, 804], "ζ = 1/4*": [54, 62, 97, 103, 122, 130, 140, 149, 155, 181, 203, 206, 216, 248, 253, 260, 264, 284, 303, 320, 331, 339, 356, 372, 406, 410, 438, 451, 471, 479, 500, 545, 584, 616, 647, 701, 734, 801, 803], "ζ = 1/2": [86, 88, 99, 114, 122, 139, 142, 154, 171, 178, 188, 204, 215, 224, 241, 264, 272, 278, 287, 314, 325, 335, 365, 365, 396, 430, 440, 454, 469, 478, 503, 544, 602, 619, 624, 710, 725, 799, 803]}, "(0, ζ, 0)": {"ζ = 0": [0, 0, 0, 108, 111, 134, 138, 146, 171, 184, 202, 228, 230, 244, 248, 261, 273, 277, 310, 320, 339, 346, 375, 377, 389, 409, 432, 444, 465, 471, 493, 575, 586, 616, 650, 688, 719, 796, 827], "ζ = 1/4*": [38, 61, 104, 107, 113, 132, 147, 155, 172, 181, 192, 208, 226, 245, 254, 257, 264, 281, 309, 322, 341, 347, 368, 376, 393, 412, 432, 438, 458, 479, 485, 551, 593, 635, 658, 680, 722, 792, 825], "ζ = 1/2": [71, 79, 103, 124, 126, 138, 152, 172, 175, 183, 189, 202, 203, 246, 247, 261, 266, 273, 310, 322, 347, 348, 368, 374, 393, 416, 432, 439, 441, 480, 485, 533, 624, 631, 644, 687, 723, 787, 822]}, "(0, 0, ζ)": {"ζ = 0": [0, 0, 0, 108, 111, 137, 138, 146, 171, 184, 208, 230, 230, 248, 251, 261, 273, 274, 310, 321, 340, 346, 375, 382, 395, 411, 432, 434, 468, 471, 493, 575, 599, 616, 634, 688, 728, 796, 809], "ζ = 1/4*": [41, 45, 73, 95, 112, 127, 136, 157, 167, 183, 211, 221, 236, 248, 252, 261, 266, 287, 307, 317, 329, 362, 376, 382, 387, 407, 419, 439, 467, 480, 492, 576, 595, 619, 638, 688, 726, 797, 805], "ζ = 1/2": [70, 75, 81, 93, 121, 124, 138, 146, 165, 183, 214, 218, 236, 241, 254, 266, 272, 290, 305, 311, 327, 362, 376, 379, 392, 401, 409, 438, 468, 487, 490, 577, 590, 625, 640, 688, 725, 800, 800]}}, "density_of_states": {"bin_width_cm-1": 50, "percent_of_modes": [0, 6, 11, 10, 9, 10, 9, 8, 7, 8, 2, 2, 5, 3, 3, 3, 2]}, "mean_frequency_cm-1": 354, "mean_frequency_by_element_cm-1": {"Cu": 202, "Nb": 250, "O": 436}, "debye_temperature_of_the_mean_frequency_K": 679, "widest_gap_cm-1": 10, "branch_groups": [{"branches": 37, "range_cm-1": [0, 772], "kinetic_energy_percent": {"O": 60, "Cu": 24, "Nb": 16}}, {"branches": 2, "range_cm-1": [782, 844], "kinetic_energy_percent": {"O": 94}}], "zero_point_energy_meV_per_atom": 65.8, "vibrational_free_energy_meV_per_atom": {"50 K": 66, "100 K": 64, "200 K": 55, "298 K": 38, "600 K": -49, "1000 K": -220}, "vibrational_entropy_J_per_K_mol_atoms": {"50 K": 1.2, "100 K": 4.7, "200 K": 12.8, "298 K": 19.7, "600 K": 34.7, "1000 K": 46.9}, "isochoric_heat_capacity_J_per_K_mol_atoms": {"50 K": 2.8, "100 K": 8.0, "200 K": 15.3, "298 K": 19.2, "600 K": 23.1, "1000 K": 24.3}, "isochoric_specific_heat_at_298_K_J_per_g_K": 0.494, "mean_on_site_force_constant_N_per_m": {"Cu": 202, "Nb": 500, "O": 215}, "rms_displacement_along_one_axis_at_298_K_Å": {"Cu": 0.082, "Nb": 0.066, "O": 0.085}, "rms_displacement_along_one_axis_at_0_K_Å": {"Cu": 0.042, "Nb": 0.033, "O": 0.056}, "rms_displacement_by_axis_at_298_K_Å": {"Cu": {"a": 0.076, "b": 0.069, "c": 0.092}, "Nb": {"a": 0.062, "b": 0.063, "c": 0.074}, "O": {"a": 0.081, "b": 0.08, "c": 0.092}}}, "measured": ["Measured: highest zone-centre phonon 886 cm⁻¹ (powder, 295 K, Raman)."], "structure": {"cell": {"a": 5.185, "b": 5.467, "c": 6.037, "alpha": 73.08, "beta": 82.57, "gamma": 66.14}, "sites": [["Cu", "1a", 0, 0, 0], ["Cu", "2i", 0.4613, 0.0685, 0.24], ["Nb", "2i", 0.2202, 0.542, 0.6538], ["O", "2i", 0.1711, 0.3112, 0.4008], ["O", "2i", 0.2384, 0.2021, 0.8987], ["O", "2i", 0.2655, 0.7448, 0.833], ["O", "2i", 0.3621, 0.7379, 0.3689]], "relaxed_in": "r²SCAN", "starting_structure": "a calculated one from the Materials Project"}, "ground_state": {"method": "r²SCAN", "program": "dft", "energy_above_hull_meV_per_atom": 28, "magnetic_order": "antiferromagnetic"}, "notes_on_the_results": {"notes": ["The zone's boundary is listed only where a wave doubles the cell. The softest mode there has 40% of its kinetic energy on Nb, 39% on Cu and 21% on O. Cu moves furthest.", "The forces are those of its calculated antiferromagnetic order at 0 K.", "The remaining notes are on the crystal's structure and ground state.", "Without a U, the gap in r²SCAN of a compound with moments on an open d shell can be several times too narrow."]}, "run_times": {"this_property": ["r²SCAN single point, 190 runs (spin-polarised): from 21 s (26 atoms, 96 k-points) to 2.2 min (52 atoms, 48 k-points) on 16 vCPUs, summing to 3.1 h.", "PBEsol+U single point, 2 runs (26 atoms, 32 k-points, spin-polarised): 10 to 13 s each on 4 vCPUs (AMD EPYC).", "PBEsol+U single point (26 atoms, 144 k-points, spin-polarised): 20 s on 16 vCPUs (AMD EPYC).", "PBEsol+U search for the lowest filling of the orbitals (26 atoms, 12 k-points, spin-polarised, light settings): 15 s on 4 vCPUs (AMD EPYC).", "PBEsol+U relaxation (26 atoms, 32 k-points, spin-polarised, 7 steps): 18 s on 16 vCPUs (AMD EPYC).", "PBEsol+U single point with band energies, 3 runs (26 atoms, 144 k-points, spin-polarised): from 31 s (bands at 60 k-points) to 48 s (bands at 146 k-points) on 16 vCPUs, summing to 2.0 min.", "PBEsol+U DFPT permittivity and Born charges with their ground state (26 atoms, 60 k-points, 144-point k-mesh for the field's response in a reduced basis, spin-polarised): 6.2 min on 32 vCPUs (AMD EPYC).", "phonopy, phonon spectrum and thermal properties from given force constants (13 atoms): 7 s on 4 vCPUs (AMD EPYC).", "phonopy, phonon density of states from given force constants (13 atoms): 5 s on 4 vCPUs (AMD EPYC).", "phonopy, phonon dispersion from given force constants (13 atoms): 2 s on 4 vCPUs (AMD EPYC).", "Together these used 54 vCPU-hours."]}}